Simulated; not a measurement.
{"reaction": "[Ca(H₂O)₈]²⁺ + H₃SiO₄⁻ ⇌ [Ca(H₃SiO₄)(H₂O)₆]⁺ + 2 H₂O", "what": "Binding of H₃SiO₄⁻, to give Ca(II) with 1 × silicate, at a net charge of +1", "ligand": {"name": "silicate", "as_a_neutral_molecule": "H₄SiO₄", "SMILES_without_its_movable_protons,_and_with_its_donors_numbered": "[O-:1][Si]([O-:2])([O-:3])[O-:4]"}, "about": "An equilibrium in water at 25 °C and infinite dilution, of the sort that decides what wet etches, cleans and polishes dissolve and keep in solution. A complex here has one central atom, and is given in its lowest form found, with whatever number of bound waters that has. Ions and ligands are crossed to fill series, so many of these species would really precipitate, polymerise or react further, or form too slowly to be seen, and none of that is considered.", "series": ["Binding of H₃SiO₄⁻, to give M(II) with 1 × silicate, at a net charge of +1", "Binding of L, with a charge of −1, to give Ca(II) with 1 × L, at a net charge of +1", "Binding of H₃SiO₄⁻, to give Ca(II) with n × silicate, at a net charge of +2 − n"], "method": {"solvent": "There are two models of the water, both inside a continuum. The fuller one gives each solute 12 explicit outer waters, beyond any that are bound to its centre. The other has no outer waters. The continuum has no hydrogen bonds, and hydrates small or highly charged ions too weakly, so without outer waters a reaction that neutralises charge is often too favourable by many powers of ten.", "structures": "The learned potential OrbMol-v2, with a cheap continuum and corrections from DFT, searched the number of bound waters, the donors, the protons' places, the shape and the conformation. The lowest forms were then relaxed in B3LYP-D4 by PySCF, in C-PCM water with SMD's radii, with def2-SVP on H to F, def2-TZVP on heavier atoms (less the main groups' f functions), and diffuse functions on N, chalcogens and halogens. They were ranked by their free energy in ωB97M-V, the main method, less 8 kJ/mol for each bound water, which is our estimate of its gain from outer waters. The lowest was given outer waters, as were any close second and any likely form with one or two more bound waters, which may last only among outer ones. The lowest of those was then taken, by that method and the potential's vibrations, or by DFT's own where those were in doubt. It's used in every method. The model with no outer waters uses the form from which that cluster was begun, which needn't be its own lowest. Except under its clusters, a species is described below as it is with no outer waters.", "outer_waters": "The learned potential searched about 250 arrangements of the outer waters on that form, and B3LYP-D4 relaxed the whole of the likeliest cluster in which the solute keeps its protons and ligands. Its vibrations are from one-sided differences of DFT's forces, less the potential's estimate of their anharmonic error. A solute X has the chemical potential of X(H₂O)₁₂, less that of (H₂O)₁₂ at a twelfth of the liquid's concentration. One minimum so stands for the liquid's many arrangements. Bound waters may come off as it relaxes, which leaves more than 12 outer ones, and those further ones are subtracted at water's own chemical potential. The solute's conformation isn't searched again among the waters, so it may keep an inner hydrogen bond that they would really open. A free ligand, or an ion with only water's ligands, usually has the mean of two or three independent searches. Any CCSD(T) value with outer waters is ωB97M-V's, plus what CCSD(T) changes in the reaction without them, in which each proton is for this counted as H₃O⁺ less H₂O. There is none if a species has another form among the waters.", "free_energies": "All methods share the terms for nuclear motion: a rigid rotor with B3LYP-D4's unscaled harmonic vibrations, from differences of its forces, with Grimme's free-rotor entropy for modes under about 100 cm⁻¹. Small imaginary wavenumbers, which waters' nearly free turns often give, count as real. The terms include the spin's multiplicity and the symmetry number, which for a complex and its clusters is that of its donors on the nearest ideal polyhedron, halved if it's chiral and its ligand isn't. A linear complex has the whole molecule's, if that is larger. Other forms, conformers and orbital degeneracy aren't counted. Solutes are at 1 mol/L, and water is the pure liquid.", "energies": "Final energies are single points by PySCF, in the def2-TZVPD basis with density fitting, in SMD's continuum of water at 25 °C, with SMD18's radii for Br and I and at least 2 Å for each metal. Elements past Kr have def2's scalar-relativistic core potentials, and there is no other relativity, no spin–orbit coupling and no counterpoise correction. The second continuum is C-PCM, with 1.2 times the van der Waals radii (1.32 Å for H, and at least 2.4 Å for metals) and no surface tensions. The values in a vacuum are on the same structures. There most ions with two or more negative charges don't bind their last electrons, which only the basis holds in.", "water": "With outer waters, a water molecule's chemical potential is the step from (H₂O)₁₂ to (H₂O)₁₃, by the means of about 16 searches of each. Without them, it's that of one molecule in the continuum, at 55.34 mol/L.", "properties": "Charges, spins and Wiberg's bond orders are of ωB97M-V's orbitals in SMD, in intrinsic atomic orbitals that are built on the free atoms' Hartree–Fock orbitals. The frontier levels are that calculation's too, where the lowest empty one is often a diffuse state, and the dipole is about the centre of mass.", "tests": "Of 464 species that were searched again with twice the starts, 13 came out over 14 kJ/mol lower with outer waters, which is 2.5 powers of ten in a constant, and 13 as much higher. The largest fall was 25 kJ/mol. Of 925 searches of outer waters on ions that had several, 1 ended over 25 kJ/mol above their middle one, or the lower of two. Such a stray is left out, but wouldn't be noticed in a complex with a ligand, which nearly always has only one. In 189 reactions with no outer waters, ωB97M-V/def2-QZVPPD was 2.9 kJ/mol from the main method on average (4.2% of their free energies' mean size). In 189 reactions with no outer waters, ωB97M-V by Psi4 was 0.9 kJ/mol from the main method on average (1.3% of their free energies' mean size).", "runs": "The runs below include those on rival forms, whose warnings needn't apply to the forms that are used."}, "results": [{"model": "with 12 outer waters", "equation": "[Ca(H₂O)₈]²⁺ + H₃SiO₄⁻ ⇌ [Ca(H₃SiO₄)(H₂O)₆]⁺ + 2 H₂O", "known_error": "Against 553 binding constants that were measured, or follow from measured constants, ωB97M-V's values with 12 outer waters were 2.5 powers of ten off on average (50% of their mean size), with a mean error of +1.8. The other methods' average misses were: PBE0-D3(BJ) 3.3, r²SCAN-D4 2.9, CCSD(T) 2.5 (on 131). Between like-charged cases that differ only in the ion or the ligand, the 2741 changes were off by 67% of their measured mean size, and 92% of the 1754 of a power of ten or more had the right sign. Within one oxidation state, the 2708 changes were off by 67% of their measured mean size, and 92% of the 1736 of a power of ten or more had the right sign. The check of ωB97M-V, whose marks were 2 powers of ten, 50% and 85%, was missed. For the 270 with a ligand that we class, like this one, as binding by one donor, the mean error was +0.3, with a standard deviation of 1.9. For the 137 with this case's charges, the mean error was +1.3, with a standard deviation of 2.0. For the 14 with this ion, the mean error was +2.7, with a standard deviation of 3.2. For the 5 with this ligand, the mean error was −0.6, with a standard deviation of 1.7.", "scatter": "Independent searches of one solute's outer waters scatter by about 6 kJ/mol, which here is a standard deviation of about 1.4 in the value.", "log₁₀ K of binding": {"ωB97M-V": 2.3, "PBE0-D3(BJ)": 3.3, "r²SCAN-D4": 1.7}, "agreement": "The 3 methods agree in sign, and span 1.6, or 70% of ωB97M-V's value. They share the structures and the model of the water, whose errors aren't in that spread."}, {"model": "with no outer waters", "equation": "[Ca(H₂O)₉]²⁺ + H₃SiO₄⁻ ⇌ [Ca(H₃SiO₄)(H₂O)₆]⁺ + 3 H₂O", "known_error": "Against 553 binding constants that were measured, or follow from measured constants, ωB97M-V's values with no outer waters were 9.3 powers of ten off on average (185% of their mean size), with a mean error of +9.3. The other methods' average misses were: PBE0-D3(BJ) 10.0, r²SCAN-D4 10.1, LC-ωPBE-D3(BJ) 10.4, CCSD(T) 9.1 (on 188). Between like-charged cases that differ only in the ion or the ligand, the 2741 changes were off by 121% of their measured mean size, and 93% of the 1754 of a power of ten or more had the right sign. Within one oxidation state, the 2708 changes were off by 120% of their measured mean size, and 93% of the 1736 of a power of ten or more had the right sign. The check of ωB97M-V, whose marks were 2 powers of ten, 50% and 85%, was missed. For the 270 with a ligand that we class, like this one, as binding by one donor, the mean error was +6.9, with a standard deviation of 5.1. For the 137 with this case's charges, the mean error was +7.7, with a standard deviation of 4.2. For the 14 with this ion, the mean error was +9.7, with a standard deviation of 5.2. For the 5 with this ligand, the mean error was +8.7, with a standard deviation of 4.0.", "log₁₀ K of binding": {"ωB97M-V": 8.9, "PBE0-D3(BJ)": 10.9, "r²SCAN-D4": 9.4, "LC-ωPBE-D3(BJ)": 11.0}, "agreement": "The 4 methods agree in sign, and span 2.1, or 24% of ωB97M-V's value. They share the structures and the model of the water, whose errors aren't in that spread.", "in_another_continuum": {"ωB97M-V in C-PCM": 12.1}}], "free_energy's_parts_kJ_per_mol": {"ωB97M-V energy in a vacuum": -747.7, "ωB97M-V SMD solvation": 721.5, "B3LYP-D4 nuclear motion, with spin and symmetry": -24.5, "total with no outer waters": -50.7, "ωB97M-V change to the model with outer waters": 37.5, "total with 12 outer waters": -13.2}, "species": [{"species": "[Ca(H₂O)₉]²⁺", "spin": "singlet", "coordination_number": 9, "shape": "tricapped trigonal prismatic", "bonds_to_the_centre": [{"donor": "H₂O", "B3LYP-D4_lengths_Å": [2.472, 2.479, 2.487, 2.487, 2.497, 2.512, 2.567, 2.656, 2.677], "ωB97M-V_bond_orders": [0.06, 0.06, 0.05, 0.06, 0.05, 0.05, 0.04, 0.04, 0.04]}], "ωB97M-V_charges_e": {"Ca": 1.75, "H₂O, on average": 0.03}, "most_positive_proton": {"on": "O", "ωB97M-V_charge_e": 0.421, "B3LYP-D4_bond_length_Å": 0.97}, "ωB97M-V_levels_eV": {"highest filled": -11.918, "lowest empty": 0.294}, "ωB97M-V_dipole_D": 3.21, "ωB97M-V_SMD_solvation_energy_kJ_per_mol": -825.2, "B3LYP-D4_zero_point_energy_kJ_per_mol": 558.8, "symmetry_number": 6, "searched": {"relaxations by the learned potential": 264, "constitutions ranked by DFT": 12, "forms that DFT began to relax": 6}, "other_forms": [{"form": "[Ca(H₂O)₈]²⁺", "spin": "singlet", "shape": "square antiprismatic", "donors": {"H₂O": 8}, "free_energy_above_it_with_no_outer_waters_kJ_per_mol": {"ωB97M-V": -18.5, "PBE0-D3(BJ)": -20.8, "r²SCAN-D4": -16.7, "LC-ωPBE-D3(BJ)": -23.5}}, {"form": "[Ca(H₂O)₇]²⁺", "spin": "singlet", "shape": "pentagonal bipyramidal", "donors": {"H₂O": 7}, "free_energy_above_it_with_no_outer_waters_kJ_per_mol": {"ωB97M-V": -15.8, "PBE0-D3(BJ)": -21.1, "r²SCAN-D4": -13.0, "LC-ωPBE-D3(BJ)": -25.9}}], "forms_compared_with_outer_waters": {"about": "Each is from its own search, and as DFT left it. Their free energies are by ωB97M-V and the learned potential's vibrations, and are unsure by about 10 kJ/mol. ", "forms": [{"form": "[Ca(H₂O)₈]²⁺", "spin": "singlet", "shape": "dodecahedral", "donors": {"H₂O": 8}, "free_energy_kJ_per_mol": 0}, {"form": "[Ca(H₂O)₈]²⁺", "spin": "singlet", "shape": "square antiprismatic", "donors": {"H₂O": 8}}]}, "its_clusters_with_outer_waters": [{"its_form_in_this_cluster": {"form": "[Ca(H₂O)₈]²⁺", "spin": "singlet", "shape": "dodecahedral", "donors": {"H₂O": 8}}, "hydrogen_bonds_given_to_the_outer_waters": 13, "hydrogen_bonds_taken_from_them": 6, "ωB97M-V_charge_on_them_e": 0.41, "B3LYP-D4_bonds_to_the_centre_Å": {"H₂O": [2.457, 2.47, 2.472, 2.488, 2.489, 2.501, 2.555, 2.726]}, "ωB97M-V_chemical_potential_less_that_with_no_outer_waters_kJ_per_mol": 3.6}, {"its_form_in_this_cluster": {"form": "[Ca(H₂O)₈]²⁺", "spin": "singlet", "shape": "square antiprismatic", "donors": {"H₂O": 8}}, "hydrogen_bonds_given_to_the_outer_waters": 13, "hydrogen_bonds_taken_from_them": 5, "ωB97M-V_charge_on_them_e": 0.48, "B3LYP-D4_bonds_to_the_centre_Å": {"H₂O": [2.448, 2.454, 2.456, 2.528, 2.542, 2.543, 2.567, 2.571]}, "ωB97M-V_chemical_potential_less_that_with_no_outer_waters_kJ_per_mol": 7.1}]}, {"species": "H₃SiO₄⁻", "spin": "singlet", "the_ligands'_movable_protons_are_on": {"O": 3}, "most_positive_proton": {"on": "O", "ωB97M-V_charge_e": 0.409, "B3LYP-D4_bond_length_Å": 0.968}, "ωB97M-V_most_negative_donor's_charge_e": -1.24, "ωB97M-V_levels_eV": {"highest filled": -9.673, "lowest empty": 0.75}, "ωB97M-V_dipole_D": 2.56, "ωB97M-V_SMD_solvation_energy_kJ_per_mol": -328.1, "B3LYP-D4_zero_point_energy_kJ_per_mol": 118.1, "symmetry_number": 3, "searched": {"relaxations by the learned potential": 176, "constitutions ranked by DFT": 1, "forms that DFT began to relax": 5}, "its_clusters_with_outer_waters": [{"hydrogen_bonds_given_to_the_outer_waters": 3, "hydrogen_bonds_taken_from_them": 6, "ωB97M-V_charge_on_them_e": -0.26, "ωB97M-V_chemical_potential_less_that_with_no_outer_waters_kJ_per_mol": -28.3}, {"hydrogen_bonds_given_to_the_outer_waters": 3, "hydrogen_bonds_taken_from_them": 6, "ωB97M-V_charge_on_them_e": -0.26, "ωB97M-V_chemical_potential_less_that_with_no_outer_waters_kJ_per_mol": -24.0}, {"hydrogen_bonds_given_to_the_outer_waters": 3, "hydrogen_bonds_taken_from_them": 6, "ωB97M-V_charge_on_them_e": -0.25, "ωB97M-V_chemical_potential_less_that_with_no_outer_waters_kJ_per_mol": -29.5}]}, {"species": "[Ca(H₃SiO₄)(H₂O)₆]⁺", "spin": "singlet", "coordination_number": 7, "shape": "pentagonal bipyramidal", "opposite_each_other": ["H₂O and H₂O", "H₂O and O of H₃SiO₄"], "bonds_to_the_centre": [{"donor": "O of H₃SiO₄", "B3LYP-D4_lengths_Å": [2.345], "ωB97M-V_bond_orders": [0.06]}, {"donor": "H₂O", "B3LYP-D4_lengths_Å": [2.394, 2.404, 2.426, 2.429, 2.444, 2.536], "ωB97M-V_bond_orders": [0.07, 0.07, 0.06, 0.06, 0.06, 0.04]}], "ωB97M-V_charges_e": {"Ca": 1.77, "H₃SiO₄": -0.78, "H₂O, on average": 0.0}, "the_ligands'_movable_protons_are_on": {"O": 3}, "most_positive_proton": {"on": "O", "ωB97M-V_charge_e": 0.43, "B3LYP-D4_bond_length_Å": 0.969}, "ωB97M-V_levels_eV": {"highest filled": -10.521, "lowest empty": 0.38}, "ωB97M-V_dipole_D": 14.65, "ωB97M-V_SMD_solvation_energy_kJ_per_mol": -339.5, "B3LYP-D4_zero_point_energy_kJ_per_mol": 499.8, "symmetry_number": 2, "searched": {"relaxations by the learned potential": 660, "constitutions ranked by DFT": 70, "forms that DFT began to relax": 11}, "other_forms": [{"form": "[Ca(H₃SiO₄)(H₂O)₇]⁺", "spin": "singlet", "shape": "square antiprismatic", "donors": {"O of H₃SiO₄": 1, "H₂O": 7}, "the_ligands'_movable_protons_are_on": {"O": 3}, "free_energy_above_it_with_no_outer_waters_kJ_per_mol": {"ωB97M-V": 8.0, "PBE0-D3(BJ)": 8.3, "r²SCAN-D4": 4.7, "LC-ωPBE-D3(BJ)": 11.2}}, {"form": "[Ca(H₃SiO₄)(H₂O)₅]⁺", "spin": "singlet", "shape": "octahedral", "donors": {"O of H₃SiO₄": 1, "H₂O": 5}, "the_ligands'_movable_protons_are_on": {"O": 3}, "free_energy_above_it_with_no_outer_waters_kJ_per_mol": {"ωB97M-V": -0.7, "PBE0-D3(BJ)": -1.7, "r²SCAN-D4": 4.8, "LC-ωPBE-D3(BJ)": -5.5}}], "B3LYP-D4_harmonic_wavenumbers_cm⁻¹": "26 33 40 46 55 64 75 79 94 106 112 114 123 130 133 152 159 169 181 185 194 202 207 214 223 237 255 267 274 280 284 306 314 330 354 361 378 385 400 403 425 429 478 485 679 689 761 782 792 810 867 890 899 1060 1566 1576 1577 1588 1594 1600 3302 3459 3531 3773 3773 3774 3806 3810 3813 3821 3822 3825 3852 3852 3855", "B3LYP-D4_atoms_Å": "Ca 0.000 0.000 0.000; O -0.022 -2.311 -0.398; Si 1.112 -3.277 -0.917; O 1.673 -2.662 -2.361; O 0.697 -4.867 -1.086; O 2.463 -3.313 0.058; O -1.034 -0.133 2.156; O 2.071 -0.706 1.088; O -2.228 -1.000 -0.681; O 1.146 2.027 0.682; O -1.337 1.869 -0.786; O 1.048 0.005 -2.164; H 2.446 -3.071 -2.777; H -0.182 -5.064 -1.441; H 2.485 -3.963 0.775; H -0.659 0.191 2.989; H -1.982 -0.248 2.323; H 2.869 -0.159 1.137; H 2.379 -1.608 0.853; H -1.614 -1.778 -0.753; H -2.572 -0.845 -1.574; H 0.743 2.908 0.729; H 1.922 2.065 1.260; H -0.998 2.752 -0.998; H -2.126 1.757 -1.338; H 1.689 0.653 -2.490; H 1.399 -0.883 -2.408", "forms_compared_with_outer_waters": {"about": "Each is from its own search, and as DFT left it. Their free energies are by ωB97M-V and the learned potential's vibrations, and are unsure by about 10 kJ/mol. ", "forms": [{"form": "[Ca(H₃SiO₄)(H₂O)₆]⁺", "spin": "singlet", "shape": "capped octahedral", "donors": {"O of H₃SiO₄": 1, "H₂O": 6}, "the_ligands'_movable_protons_are_on": {"O": 3}, "free_energy_kJ_per_mol": 0}, {"form": "[Ca(H₃SiO₄)(H₂O)₇]⁺", "spin": "singlet", "shape": "dodecahedral", "donors": {"O of H₃SiO₄": 1, "H₂O": 7}, "the_ligands'_movable_protons_are_on": {"O": 3}, "free_energy_kJ_per_mol": 7}]}, "its_clusters_with_outer_waters": [{"hydrogen_bonds_given_to_the_outer_waters": 12, "hydrogen_bonds_taken_from_them": 5, "ωB97M-V_charge_on_them_e": 0.33, "B3LYP-D4_bonds_to_the_centre_Å": {"O of H₃SiO₄": [2.333], "H₂O": [2.403, 2.439, 2.447, 2.494, 2.499, 2.51]}, "ωB97M-V_chemical_potential_less_that_with_no_outer_waters_kJ_per_mol": -11.6}], "the_first_cluster's_B3LYP-D4_atoms_Å": "Ca 0.000 0.000 0.000; O 0.218 -2.203 -0.736; Si 1.507 -2.964 -1.269; O 2.074 -2.125 -2.592; O 1.233 -4.542 -1.700; O 2.762 -3.012 -0.196; O -0.109 0.184 2.437; O 2.289 -0.397 0.612; O -2.233 -0.884 0.671; O 1.016 2.291 0.145; O -1.696 1.577 -0.940; O 0.652 0.230 -2.339; H 2.888 -2.421 -3.025; H 0.530 -4.684 -2.386; H 2.560 -3.470 0.668; H 0.496 0.830 2.873; H -1.011 0.408 2.763; H 2.923 0.259 0.966; H 2.746 -1.247 0.451; H -2.609 -0.405 1.439; H -2.871 -0.755 -0.057; H 0.573 2.904 0.779; H 1.944 2.258 0.460; H -1.255 2.170 -1.587; H -2.351 1.031 -1.433; H 0.889 1.076 -2.750; H 1.291 -0.450 -2.640; O 2.019 -4.233 2.070; H 1.471 -4.938 1.655; H 1.380 -3.599 2.474; O 0.667 -6.117 0.519; H -0.295 -6.131 0.635; H 0.815 -5.614 -0.317; O 0.185 3.093 -2.333; H 0.631 2.967 -1.462; H 0.169 4.049 -2.488; O 3.393 1.913 1.589; H 4.233 2.383 1.695; H 2.862 2.088 2.402; O -2.632 2.923 1.225; H -2.372 2.472 0.379; H -3.370 3.512 1.005; O -1.984 -2.746 -2.040; H -2.535 -3.262 -1.431; H -1.144 -2.530 -1.511; O -3.339 -0.379 -1.913; H -4.210 -0.424 -2.332; H -2.886 -1.239 -2.107; O -0.222 3.862 2.041; H -1.157 3.629 1.811; H -0.153 4.825 1.961; O 1.438 2.220 3.480; H 0.840 2.914 3.111; H 1.487 2.382 4.434; O 0.236 -2.456 3.224; H 0.164 -1.507 2.962; H 0.322 -2.443 4.189; O -2.755 0.753 2.846; H -3.348 0.777 3.611; H -2.855 1.614 2.371; O -0.797 -4.749 -3.493; H -0.551 -4.444 -4.380; H -1.316 -4.006 -3.096"}], "run_times": ["a search by a learned potential (OrbMol-v2, with a cheap continuum), with single points by B3LYP-D4 in C-PCM water in PySCF, 3 runs (3 to 28 atoms): 18 to 263 s each on 8 vCPUs (AMD EPYC).", "relaxation of the likeliest forms by B3LYP-D4 in C-PCM water, in PySCF, 5 runs (22 to 28 atoms): 230 to 1,302 s each on 8 vCPUs (AMD EPYC).", "a search by a learned potential (OrbMol-v2, with a cheap continuum), with single points and forces by B3LYP-D4 in C-PCM water in PySCF (28 atoms): 265 s on 8 vCPUs (AMD EPYC).", "relaxation of the likeliest forms by B3LYP-D4 in C-PCM water, in PySCF, 2 runs (3 to 8 atoms): 17 to 177 s each on 4 vCPUs (AMD EPYC).", "vibrations by B3LYP-D4 in C-PCM water, in PySCF, 2 runs (3 to 8 atoms): 5 to 91 s each on 4 vCPUs (AMD EPYC).", "def2-TZVPD single points in PySCF, in four functionals in SMD water, and in ωB97M-V also in C-PCM and a vacuum, 14 runs (3 to 28 atoms): 11 to 1,361 s each on 4 vCPUs (AMD EPYC, Intel Xeon).", "vibrations by B3LYP-D4 in C-PCM water, in PySCF, 8 runs (22 to 30 atoms): 368 to 1,367 s each on 16 vCPUs (AMD EPYC, Intel Xeon).", "a search of outer waters by a learned potential (OrbMol-v2, with a cheap continuum), 9 runs (44 to 66 atoms): 609 to 1,670 s each on 32 vCPUs (AMD EPYC).", "relaxation with outer waters by B3LYP-D4 in C-PCM water, in PySCF, 7 runs (44 to 64 atoms): 348 to 1,506 s each on 16 vCPUs (AMD EPYC, Intel Xeon).", "def2-TZVPD single points in PySCF, in three functionals in SMD water, 6 runs (61 to 66 atoms): 722 to 1,465 s each on 32 vCPUs (AMD EPYC, Intel Xeon).", "vibrations with outer waters by B3LYP-D4 in C-PCM water, in PySCF, 13 runs (44 to 64 atoms): 1,371 to 3,327 s each on 32 vCPUs (AMD EPYC, Intel Xeon).", "def2-TZVPD single points in PySCF, in three functionals in SMD water, 3 runs (44 atoms): 546 to 598 s each on 16 vCPUs (AMD EPYC, Intel Xeon).", "a search by a learned potential (OrbMol-v2, with a cheap continuum), with single points by B3LYP-D4 in C-PCM water in PySCF (33 atoms): 411 s on 16 vCPUs (Intel Xeon).", "relaxation of the likeliest forms by B3LYP-D4 in C-PCM water, in PySCF (33 atoms): 1,336 s on 16 vCPUs (AMD EPYC).", "a search by a learned potential (OrbMol-v2, with a cheap continuum), with single points and forces by B3LYP-D4 in C-PCM water in PySCF, 2 runs (30 to 33 atoms): 513 to 526 s each on 16 vCPUs (AMD EPYC).", "def2-TZVPD single points in PySCF, in four functionals in SMD water, and in ωB97M-V also in C-PCM and a vacuum, 2 runs (30 atoms): 732 to 865 s each on 8 vCPUs (AMD EPYC, Intel Xeon).", "relaxation with outer waters by B3LYP-D4 in C-PCM water, in PySCF, 2 runs (63 to 66 atoms): 1,027 to 1,069 s each on 32 vCPUs (AMD EPYC)."]}